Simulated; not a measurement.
{"formula": "BaCuGaP2", "space_group": "C2/m", "property": "orbital make-up of the electronic states", "method": {"name": "r²SCAN, with Löwdin's projections of the states", "program": "our DFT code", "known_error": "In our tests on 61 crystals, our DFT code and VASP agreed within 0.05 eV on a centre and 1 point on a share nine times in ten, but another choice of orbitals often changes a share by 10 to 60% of itself, and typically moves a centre by 0.1 eV, or by 0.3 for an early metal's d and 0.7 for a metal's p."}, "notes": ["Our DFT code projects the states on free atoms' orbitals, made orthogonal by Löwdin's method, and our own script averages over energy, so counts and shares are approximate.", "A shell's centre is the mean energy of the middle 80% of its filled states, over all its element's atoms, and its marks are the means around their 10% and 90% points. Its count includes its share of the bonds, so a formally empty shell has one too.", "Energies are from the valence-band top, and states are counted down to −12 eV, or −17 for Ba 5p, Ga 4s, Ga 4p and P 3p. A shell may have gaps between its marks, so its centre is a mean and needn't be a level. Weight in a distant band can pull a mark far out, and the centre too.", "The shares of the highest filled and the lowest empty state are means over any states that are degenerate with them. Those within 0.3 eV can differ, since a flatter band nearby can outweigh that state.", "The rest of the states lies in shells that aren't named, such as most elements' outer s, or in no orbital, as between the atoms. Most metals' empty p shells aren't projected on, so their neighbours' counts and shares take in part of that weight.", "The empty d shell of Ba is projected on for the shares, and not for the counts.", "The d shell of Ba is wide enough to take in part of the neighbours' states, so its weight in the filled states can be too high.", "These states are calculated without spin–orbit coupling, which would split Ba 5p."], "caution": "The crystal's structure or ground state is in some doubt; see the notes after the results.", "structure": {"cell": {"a": 12.306, "b": 4.018, "c": 9.104, "beta": 98.49}, "sites": [["Ba", "4i", 0.1578, 0, 0.1813], ["Cu", "4i", 0.1675, 0, 0.5679], ["Ga", "4i", 0.4438, 0, 0.3247], ["P", "4i", 0.1196, 0, 0.8172], ["P", "4i", 0.369, 0, 0.5644]], "relaxed_in": "r²SCAN", "starting_structure": "a calculated one from the Alexandria database"}, "values": {"filled_shells": {"Ba 5p": {"electrons_per_atom": 6.0, "centre_eV": -14.15, "lower_mark_eV": -14.5, "upper_mark_eV": -13.0}, "Cu 3d": {"electrons_per_atom": 9.7, "centre_eV": -3.24, "lower_mark_eV": -4.4, "upper_mark_eV": -1.8}, "Ga 4s": {"electrons_per_atom": 1.1, "centre_eV": -8.09, "lower_mark_eV": -12.5, "upper_mark_eV": -4.0}, "Ga 4p": {"electrons_per_atom": 2.0, "centre_eV": null, "lower_mark_eV": null, "upper_mark_eV": -2.2}, "P 3p": {"electrons_per_atom": 4.3, "centre_eV": -3.37, "lower_mark_eV": -6.6, "upper_mark_eV": -1.1}}, "shares_within_0.3_eV_of_the_valence_band_top_percent": {"P 3p": 67, "Cu 3d": 23, "Ba 5d": 5, "Ga 4p": 1, "the rest": 4}, "shares_within_0.3_eV_of_the_conduction_band_bottom_percent": {"Ba 5d": 40, "Ga 4s": 19, "P 3p": 14, "Ga 4p": 8, "Cu 3d": 6, "the rest": 13}, "shares_of_the_highest_filled_state_percent": {"P 3p": 74, "Cu 3d": 22, "Ba 5d": 1, "Ga 4p": 1, "the rest": 3}, "shares_of_the_lowest_empty_state_percent": {"Ba 5d": 39, "Ga 4s": 24, "P 3p": 11, "Ga 4p": 6, "Cu 3d": 6, "the rest": 15}}, "ground_state": {"method": "r²SCAN", "program": "our DFT code", "energy_above_hull_meV_per_atom": 45, "magnetic_order": "none"}, "notes_on_the_results": {"notes": ["Part of Ga 4p lies far down, among the s bands, which pull its lower mark down to −11.9 eV, and can pull its centre too, which comes out at −5.88 eV, so neither is given as a value.", "The highest energy at which Ba 5p holds most of the states is −13.82 eV, and the next band begins 0.85 eV above that.", "The remaining notes are on the crystal's structure and ground state.", "In r²SCAN, a gap as narrow as this crystal's is often half the real one, or less."]}, "run_times": {"this_property": ["Our DFT code, r²SCAN single point with density of states, 2 runs (10 atoms, 256 k-points, 1,350-point k-mesh for the density of states): 36 to 39 s each on 16 vCPUs (AMD EPYC).", "Of these, the runs added for the analysis of the shells (methods run: r²SCAN) used 10 vCPU-minutes.", "Of these, the runs added for the analysis of the band edges (methods run: r²SCAN) used 9.6 vCPU-minutes.", "A calculation may also rest on runs that weren't added for it."]}}